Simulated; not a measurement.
{"formula": "K2TiS3", "space_group": "C2/c", "property": "phonon spectrum", "method": {"name": "harmonic phonons by finite displacements in r²SCAN+rVV10", "program": "The DFT code for the forces and phonopy 4.13 for the interpolation, with our own scripts for the force constants and sums", "known_error": "In our tests of r²SCAN on insulators without moments, the highest optical frequency at Γ, without any longitudinal shift, was typically 1.3% from the measured one (91 crystals) and the entropy at 298 K 1.2% (62), with nine in ten within about 6 and 4%, but one soft polar mode was 30% too low."}, "notes": ["The force constants are from frozen waves at 6 distinct wavevectors, on a superlattice that is at least 12 Å across.", "The LO–TO splitting is from Born charges and ε∞ found by perturbation theory with r²SCAN.", "The optical frequencies at Γ are without the shift of the longitudinal modes.", "The sums over the modes are given whether or not the crystal survives to each temperature, and leave out anharmonicity and thermal expansion.", "An instability between the calculated wavevectors could be missed, as could a weak one to a uniform strain.", "The Debye temperature is that of a Debye spectrum with the same mean frequency, and can lie far from the usual one, which rests on the sound waves.", "Wavevectors q are in the reciprocal axes of the conventional cell.", "The remaining notes are on the crystal's structure and ground state.", "The gap in r²SCAN+rVV10 is typically 20 to 30% too narrow, by our tests."], "caution": "Some of these results are doubtful; see the notes after them.", "values": {"has_imaginary_modes": false, "highest_frequency_cm-1": 501, "optical_frequencies_at_gamma_cm-1": [54, 69, 72, 90, 92, 106, 109, 110, 112, 117, 118, 118, 123, 128, 136, 157, 157, 161, 174, 178, 190, 217, 221, 230, 245, 248, 326, 345, 371, 373, 402, 457, 479], "highest_longitudinal_frequency_at_gamma_cm-1": 501, "frequencies_at_zone_boundary_cm-1": {"q = (1/2, 1/2, 1/2)": [22, 35, 60, 62, 75, 83, 87, 94, 102, 103, 111, 112, 122, 122, 133, 135, 141, 142, 150, 153, 159, 160, 186, 190, 208, 208, 284, 285, 328, 331, 341, 342, 381, 386, 468, 471], "q = (1, 0, 0)": [25, 36, 51, 53, 68, 74, 81, 85, 96, 112, 112, 112, 118, 118, 121, 129, 134, 144, 149, 152, 162, 177, 184, 192, 212, 220, 230, 245, 250, 325, 351, 370, 372, 416, 454, 492], "q = (0, 0, 1/2)": [29, 29, 67, 67, 94, 94, 94, 94, 100, 100, 104, 104, 122, 122, 128, 128, 138, 138, 152, 152, 167, 167, 181, 181, 212, 212, 284, 284, 329, 329, 342, 342, 394, 394, 465, 465], "q = (1/2, 1/2, 0)": [33, 47, 52, 62, 69, 83, 85, 92, 93, 98, 101, 115, 118, 122, 125, 126, 129, 138, 138, 159, 168, 178, 178, 194, 214, 222, 230, 245, 249, 325, 346, 372, 372, 408, 480, 488], "q = (1, 0, 1/2)": [61, 61, 61, 61, 76, 76, 90, 90, 98, 98, 104, 104, 106, 106, 123, 123, 152, 152, 155, 155, 164, 164, 187, 187, 214, 214, 285, 285, 330, 330, 341, 341, 378, 378, 468, 468]}, "dispersion_cm-1": {"(ζ, 0, 0)": {"ζ = 0": [0, 0, 0, 55, 69, 72, 90, 92, 106, 110, 112, 113, 117, 118, 118, 128, 136, 139, 157, 161, 173, 177, 178, 190, 217, 221, 230, 245, 248, 326, 345, 371, 373, 425, 457, 479], "ζ = 1/2*": [20, 35, 49, 57, 58, 74, 89, 90, 91, 108, 112, 113, 117, 120, 123, 124, 132, 142, 149, 163, 166, 176, 184, 191, 214, 220, 230, 245, 249, 325, 348, 372, 372, 420, 456, 486], "ζ = 1": [25, 36, 51, 53, 68, 74, 81, 85, 96, 112, 112, 112, 118, 118, 121, 129, 134, 144, 149, 152, 162, 177, 184, 192, 212, 220, 230, 245, 250, 325, 351, 370, 372, 416, 454, 492]}, "(0, ζ, 0)": {"ζ = 0": [0, 0, 0, 54, 69, 72, 90, 92, 106, 109, 110, 114, 117, 118, 118, 123, 128, 136, 157, 161, 174, 178, 181, 190, 217, 221, 230, 245, 248, 326, 345, 371, 373, 402, 479, 501], "ζ = 1/2*": [19, 48, 56, 59, 69, 76, 80, 91, 92, 96, 108, 115, 118, 121, 127, 129, 130, 135, 142, 157, 167, 178, 183, 190, 214, 223, 230, 245, 249, 325, 346, 372, 372, 408, 473, 497], "ζ = 1": [25, 36, 51, 53, 68, 74, 81, 85, 96, 112, 112, 112, 118, 118, 121, 129, 134, 144, 149, 152, 162, 177, 184, 192, 212, 220, 230, 245, 250, 325, 351, 370, 372, 416, 454, 492]}, "(0, 0, ζ)": {"ζ = 0": [0, 0, 0, 57, 69, 72, 90, 92, 106, 109, 110, 112, 117, 118, 118, 123, 128, 136, 157, 158, 161, 174, 178, 190, 217, 221, 245, 248, 326, 345, 363, 371, 373, 411, 457, 479], "ζ = 1/4*": [13, 34, 55, 61, 71, 83, 88, 99, 105, 106, 107, 107, 117, 120, 122, 130, 134, 138, 151, 157, 157, 161, 178, 196, 211, 218, 258, 273, 317, 344, 351, 360, 388, 401, 459, 474], "ζ = 1/2": [29, 29, 67, 67, 94, 94, 94, 94, 100, 100, 104, 104, 122, 122, 128, 128, 138, 138, 152, 152, 167, 167, 181, 181, 212, 212, 284, 284, 329, 329, 342, 342, 394, 394, 465, 465]}}, "density_of_states": {"bin_width_cm-1": 25, "percent_of_modes": [1, 5, 8, 11, 16, 11, 10, 5, 6, 1, 3, 2, 3, 6, 2, 4, 1, 0, 3, 2]}, "mean_frequency_cm-1": 187, "mean_frequency_by_element_cm-1": {"K": 109, "Ti": 261, "S": 213}, "debye_temperature_of_the_mean_frequency_K": 358, "widest_gap_cm-1": 25, "branch_groups": [{"branches": 26, "range_cm-1": [0, 223], "kinetic_energy_percent": {"K": 46, "S": 42, "Ti": 12}}, {"branches": 8, "range_cm-1": [230, 429], "kinetic_energy_percent": {"S": 75, "Ti": 24}}, {"branches": 2, "range_cm-1": [454, 501], "kinetic_energy_percent": {"S": 52, "Ti": 48}}], "zero_point_energy_meV_per_atom": 34.7, "vibrational_free_energy_meV_per_atom": {"50 K": 34, "100 K": 29, "200 K": 9, "298 K": -21, "600 K": -156, "1000 K": -395}, "vibrational_entropy_J_per_K_mol_atoms": {"50 K": 4.7, "100 K": 12.7, "200 K": 25.3, "298 K": 34.1, "600 K": 50.7, "1000 K": 63.2}, "isochoric_heat_capacity_J_per_K_mol_atoms": {"50 K": 8.0, "100 K": 15.1, "200 K": 20.9, "298 K": 22.9, "600 K": 24.4, "1000 K": 24.7}, "isochoric_specific_heat_at_298_K_J_per_g_K": 0.617, "mean_on_site_force_constant_N_per_m": {"K": 31, "Ti": 247, "S": 114}, "rms_displacement_along_one_axis_at_298_K_Å": null, "rms_displacement_along_one_axis_at_0_K_Å": {"K": 0.069, "Ti": 0.048, "S": 0.065}, "rms_displacement_by_axis_at_298_K_Å": null}, "structure": {"cell": {"a": 11.555, "b": 8.312, "c": 6.493, "beta": 93.18}, "sites": [["K", "8f", 0.1576, 0.1659, 0.2234], ["Ti", "4e", 0, 0.5849, 0.25], ["S", "4e", 0, 0.8505, 0.25], ["S", "8f", 0.1398, 0.4862, 0.4999]], "relaxed_in": "r²SCAN+rVV10", "starting_structure": "a calculated one from the Materials Project"}, "ground_state": {"method": "r²SCAN+rVV10", "program": "dft", "energy_above_hull_meV_per_atom": 0, "magnetic_order": "none"}, "notes_on_the_results": {"notes": ["The zone's boundary is listed only where a wave doubles the cell. The softest mode there has 56% of its kinetic energy on S and 37% on K. S moves furthest.", "In the interpolation, a few waves near zero frequency give 25% of the atoms' mass-weighted mean square displacement when warm. So the displacements at 298 K are unsettled and may be far off, and those at 0 K and the sums at 50 to 200 K are less sure than the rest.", "The dispersion's lines are in the reciprocal axes of the conventional cell, and run from Γ up to the wave that doubles the primitive cell. A point with * is interpolated, which is least sure for the lowest branches, and can make a real mode imaginary. At ζ = 0 the longitudinal modes have their shift for that direction. Here the interpolation may well make the lowest modes too soft."]}, "run_times": {"this_property": ["r²SCAN+rVV10 single point (12 atoms, 96 k-points): 21 s on 4 vCPUs (AMD EPYC).", "r²SCAN+rVV10 single point, 84 runs: from 10 s (12 atoms, 96 k-points) to 27 s (24 atoms, 48 k-points) on 16 vCPUs (AMD EPYC), summing to 25 min.", "r²SCAN DFPT permittivity and Born charges with their ground state (12 atoms, 80 k-points, further k-points of its own for the field's response): 35 s on 16 vCPUs (AMD EPYC).", "phonopy, phonon spectrum and thermal properties from given force constants (12 atoms): 3 s on 4 vCPUs (AMD EPYC).", "phonopy, phonon density of states from given force constants (12 atoms): 2 s on 4 vCPUs (AMD EPYC).", "phonopy, phonon dispersion from given force constants (12 atoms): 2 s on 4 vCPUs (AMD EPYC).", "Together these used 7.0 vCPU-hours."]}}